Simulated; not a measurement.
{"formula": "KBSe3", "space_group": "Cc", "property": "spin–orbit splittings at the band edges", "method": {"name": "r²SCAN with spin–orbit coupling", "program": "dft", "known_error": "In our tests on 11 semiconductors with no atom heavier than tellurium, r²SCAN's split-off energies were typically 5% under the measured ones (in Carrier and Wei, arXiv:cond-mat/0403409), while its gaps are usually too narrow, and its spin splittings have had only one test against measurement (Sakano et al., arXiv:1205.3005)."}, "notes": ["The bands, and so the gap, were made self-consistent with spin–orbit coupling, with no atom moved.", "Coordinates of k are in the reciprocal axes of the conventional cell.", "The remaining notes are on the crystal's structure and ground state.", "The gap in r²SCAN+rVV10 is typically 20 to 30% too narrow, by our tests."], "values": {"r²SCAN_gap_without_the_coupling_eV": 1.69, "r²SCAN_gap_with_the_coupling_eV": 1.65, "valence_top_at": "near k = (0.04, 0, −0.13)", "conduction_bottom_at": "near k = (0.06, 0.02, 0.35)", "valence_spin_splitting_meV": 4, "conduction_spin_splitting_meV": 51}, "structure": {"cell": {"a": 7.508, "b": 12.011, "c": 6.172, "beta": 116.38}, "sites": [["K", "4a", 0, 0.1741, 0], ["B", "4a", 0.0412, 0.4767, 0.614], ["Se", "4a", 0.2118, 0.4467, 0.9742], ["Se", "4a", 0.2879, 0.0698, 0.5545], ["Se", "4a", 0.4318, 0.1685, 0.9262]], "relaxed_in": "r²SCAN+rVV10", "starting_structure": "a calculated one from the Alexandria database"}, "ground_state": {"method": "r²SCAN+rVV10", "program": "dft", "energy_above_hull_meV_per_atom": 7, "magnetic_order": "none"}, "notes_on_the_results": {"notes": ["Without the coupling, neither edge is a threefold level that lies clear of the other bands, so no split-off energy is given.", "Spins at the valence edge: the band's two branches lie 3.9 meV apart. The edge lies 0.130 Å⁻¹ from Γ, where time reversal makes them meet, and 9.1 meV higher than the band there. That is more than the splitting, so the edge has been moved by something else, and no linear coefficient describes it.", "Spins at the conduction edge: the band's two branches lie 51 meV apart. The edge lies 0.150 Å⁻¹ from the zone-boundary point k = (0, 0, 0.5), where time reversal makes them meet, and 95 meV lower than the band there. That is more than the splitting, so the edge has been moved by something else, and no linear coefficient describes it. Close to that point the band's branches part by 2αk, with α of 1.18 eV Å roughly along [1 0 3] and next to nothing across it, which doesn't count as the edge's."]}, "run_times": {"this_property": ["r²SCAN single point, 2 runs (10 atoms): 8 s (36 k-points) and 37 s (160 k-points) on 4 vCPUs.", "r²SCAN single point with band energies (10 atoms, 36 k-points, bands at 98 k-points): 9 s on 16 vCPUs (AMD EPYC).", "r²SCAN single point with band energies (10 atoms, 36 k-points, bands at 31 k-points): 26 s on 4 vCPUs (Intel Xeon).", "r²SCAN+SOC single point with band energies (10 atoms, 36 k-points, with a search for the band edges over many further k-points): 46 s on 16 vCPUs (Intel Xeon).", "Together these used 19 vCPU-minutes."]}}